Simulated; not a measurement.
{"subject": "A step of wet etching: the Ge–Ge bond of Ge(OH)₃–GeH₃, attacked in water by F⁻ with NH₄⁺, with 3 further water molecules", "context": "The cluster is a free molecule that stands for one site of germanium, with no lattice to hold it. The etchant is met in ammonium fluoride. Clusters and etchants are crossed systematically, so this needn't be a workable etch, and one step's rate isn't a film's etch rate.", "cluster_smiles": "[OH][Ge:1]([OH])([OH])[GeH3:2]", "etchant_smiles": "[F-:3].[NH4+]", "numbered_atoms": "1 is the centre, 2 leaves it, and 3 or an atom like it attacks. Protons on N, O, S and halogens are free to move, so the names are of the starting forms.", "total_charge": 0, "method": {"search": "A learned potential (OrbMol-v2), with a correction for the solvent that we fitted to DFT, searched at random for the complexes, intermediates and saddles, with protons passing directly or by way of the other molecules. It kept only paths on which the named etchant breaks the named bond, though a water may bind the centre too, and which leave the cluster's other bonds whole. So an attack by another of the molecules, on another bond or on a capping group may be faster. Most of that search ran on a quicker network that we taught to copy the potential, which then refined the lowest. All structures are closed shells, so no path by way of radicals, or of the solid's own electrons and holes, was searched.", "structures_and_vibrations": "B3LYP-D4 in PySCF, in a C-PCM continuum of water with SMD's radii (but at least 2 Å for metals), then converged the lowest candidates, followed each saddle downhill to both its ends by relaxations in short steps, and gave the vibrations, by differences of its forces. Its basis is def2-SVP on H to F, and def2-TZVP on heavier atoms without the main groups' f functions, with diffuse functions on N, chalcogens and halogens. Every structure, vibration and energy here is from DFT or beyond. ", "energies": "Final energies are single points by PySCF, in the def2-TZVPD basis with density fitting, in SMD's continuum of water at 25 °C, with SMD18's radii for Br and I and at least 2 Å for each metal. Elements past Kr have def2's scalar-relativistic core potentials, and there is no other relativity, no spin–orbit coupling and no counterpoise correction. The second continuum is C-PCM, with 1.2 times the van der Waals radii (1.32 Å for H, and at least 2.4 Å for metals) and no surface tensions. The values in a vacuum are on the same structures. There most ions with two or more negative charges don't bind their last electrons, which only the basis holds in. CCSD(T) is a composite estimate of its basis limit in a vacuum, with ωB97M-V's solvation energy added: Hartree–Fock in quadruple zeta, MP2's correlation extrapolated from triple and quadruple zeta (both by PySCF), and Psi4's DLPNO-CCSD(T) less its local MP2 in triple zeta, with its normal cut-offs, but for a tight one on pairs and looser ones on triples. The bases are jun-cc-pV(n+d)Z for H, B to F and Al to Cl, cc-pwCVnZ for the d block, and aug-cc-pwCVnZ less its highest diffuse shell for the heavier p block, with core potentials from Cu on. The d block's outer cores and the heavier p block's d shells are correlated, and other cores are frozen. On 14 small reactions of ours, the local approximation was 0.014 eV (0.6% of their mean size) from canonical CCSD(T) on average, and at most 0.04 eV (3%), and bound every complex a little too weakly.", "charges_and_bond_orders": "Charges, Wiberg's bond orders (both in intrinsic atomic orbitals) and frontier levels are ωB97M-V's in SMD. Atoms are numbered by their lines in that point's own structure, and angles are in degrees.", "free_energies": "A free energy adds to each method's energy the zero-point and thermal terms of a rigid rotor and harmonic oscillator, with Grimme's free-rotor entropy for soft modes, at 1 mol/L. Each state is the lowest arrangement that was found for it, with no symmetry number or entropy of conformers, so values are for one bond. Changes of conformer and of hydrogen bonds, the moves of protons away from an intermediate's centre or within the reactants' and products' complexes, and a metal's uptake of water are all taken to be fast.", "barriers_and_rates": "The barrier is the largest rise in free energy along the path, from the separate reactants, their complex, or any intermediate that is reached before that rise's top. B3LYP-D4, with estimated thermal terms, judges which minima off the path are so reached. But where such a minimum seemed deep enough to raise the barrier, and its way in lay within about 30 kJ/mol of that top, ωB97M-V at 25 °C settles it for all methods. Every method's barrier is along the path that is lowest by ωB97M-V, which needn't be its own lowest. Rates are Eyring's, with no tunnelling or recrossing. The continuum is that of pure water at 25 °C at every temperature, which is a rough stand-in for a hot or concentrated bath, and its own entropy is counted in the energy. Bringing molecules together costs a gas's entropy here, so a barrier from the separate reactants probably grows too fast with temperature, by roughly 15 kJ/mol in 100 K, and these rates give no reliable activation energy."}, "known_errors": "These calculations missed their check against measurements, in every method. On 31 measured rates of molecules in water, ωB97M-V's barriers are 13 kJ/mol (17%) off on average, which is over a hundredfold in rate. It orders 49 of 53 clearly different pairs of molecules' rates rightly, but its differences are about as far off as the measured ones are large. Against 19 etch rates of Si, Ge and their compounds, each taken as one site's barrier, it's 27 kJ/mol (30%) off, and orders only 16 of 21 clear pairs rightly, so it doesn't predict selectivities. Its 22 activation energies are 30 kJ/mol (51%) too low on average. No molecule tested an oxidation, fluoride's attack on Si, or any bond of Si or Ge but Si–O, and nothing tested HfO₂, ZrO₂, a low-k film or any III–V compound but AlN. For bonds of Ge, ωB97M-V rightly makes SiGe slower than Si in TMAH, but with a barrier 40 kJ/mol (46%) too high. That of Ge in H₂O₂ is 57 (83%) too high, which wrongly makes it slower than Si there, though it really etches far faster. In our own tests, three new searches in place of the one, with an earlier and less thorough way of following them up, moved 102 barriers by 4 kJ/mol (6%) on average, 13 of them by over 10, and by at most 26. Converging and vibrating the structures again in a triple-zeta basis on every atom moved 21 smaller cases' barriers by 1.2 kJ/mol (1.4%) on average, and by at most 4. The forces leave out the grid's response. Adding it, on a finer grid, moved 34 structures' free energies by 0.3 kJ/mol on average (0.4% of a typical barrier), and by at most 3.", "separate_reactants": {"about": "The zero of every level is the cluster alone at 1 mol/L, and the etchant together with its waters at 1 mol/L, each in the continuum. That leaves out the coming together of F⁻ and NH₄⁺ from a dilute bath, whose free energy is −6 kJ/mol by ωB97M-V at 1 mol/L, from three waters round each. The etchant's waters are arranged as in a further search, for forms with fewer hydrogen bonds, whose softer vibrations lower the free energy. ", "cluster": {"centre": "Ge2", "centre's_charge": 1.37, "centre's_neighbours": [{"atoms": "Ge2–Ge5", "group": "GeH₃, which leaves", "length_ang": 2.442, "bond_order": 0.9, "charge": 0.26}, {"atoms": "Ge2–O1", "group": "OH", "length_ang": 1.804, "bond_order": 0.75, "charge": -0.89, "hydrogen_bonds_accepted": 0, "angle_from_the_leaving_atom": 117}, {"atoms": "Ge2–O3", "group": "OH", "length_ang": 1.799, "bond_order": 0.76, "charge": -0.88, "hydrogen_bonds_accepted": 0, "angle_from_the_leaving_atom": 117}, {"atoms": "Ge2–O4", "group": "OH", "length_ang": 1.813, "bond_order": 0.73, "charge": -0.89, "hydrogen_bonds_accepted": 0, "angle_from_the_leaving_atom": 114}], "highest_filled_eV": -9.989, "lowest_empty_eV": 0.733}, "etchant_with_its_waters": {"molecules": "F⁻ + NH₄⁺ + 3 H₂O", "highest_filled_eV": -11.274, "imaginary_modes_counted_as_real_per_cm": ["50i", "33i", "23i", "15i"]}}, "mechanism": "associative: the centre takes a new group, and the bond breaks afterwards", "lowest_path_found": [{"point": "the reactants' complex", "molecules": "Ge₂H₆O₃ + F⁻ + NH₄⁺ + 3 H₂O", "free_energy_at_25_C_kJ_per_mol": {"ωB97M-V": 35.0, "PBE0-D3(BJ)": 28.4, "r²SCAN-D4": 27.4, "LC-ωPBE-D3(BJ)": 39.4, "ωB97M-V in C-PCM": 20.5}, "energy_without_thermal_terms_by_ωB97M-V_kJ_per_mol": -52.7, "centre": "Ge2", "centre's_charge": 1.33, "centre's_neighbours": [{"atoms": "Ge2–Ge5", "group": "GeH₃, which leaves", "length_ang": 2.431, "bond_order": 0.93, "charge": 0.29}, {"atoms": "Ge2–O1", "group": "OH", "length_ang": 1.783, "bond_order": 0.82, "charge": -0.91, "hydrogen_bonds_accepted": 0, "angle_from_the_leaving_atom": 112}, {"atoms": "Ge2–O3", "group": "OH", "length_ang": 1.822, "bond_order": 0.71, "charge": -0.85, "hydrogen_bonds_accepted": 1, "angle_from_the_leaving_atom": 116}, {"atoms": "Ge2–O4", "group": "OH", "length_ang": 1.812, "bond_order": 0.73, "charge": -0.86, "hydrogen_bonds_accepted": 1, "angle_from_the_leaving_atom": 110}]}, {"point": "saddle 1", "what": "Between the two ends of its descents, Ge2–F6 forms.", "unstable_mode_per_cm": "53i", "that_mode_mostly_changes": ["Ge2–F6"], "free_energy_at_25_C_kJ_per_mol": {"ωB97M-V": 42.2, "PBE0-D3(BJ)": 44.6, "r²SCAN-D4": 37.2, "LC-ωPBE-D3(BJ)": 50.0, "ωB97M-V in C-PCM": 28.2}, "energy_without_thermal_terms_by_ωB97M-V_kJ_per_mol": -41.9, "centre": "Ge2", "centre's_charge": 1.35, "centre's_neighbours": [{"atoms": "Ge2–Ge5", "group": "GeH₃, which leaves", "length_ang": 2.429, "bond_order": 0.9, "charge": 0.26}, {"atoms": "Ge2–O1", "group": "OH", "length_ang": 1.843, "bond_order": 0.68, "charge": -0.92, "hydrogen_bonds_accepted": 0, "angle_from_the_leaving_atom": 108}, {"atoms": "Ge2–O3", "group": "OH", "length_ang": 1.806, "bond_order": 0.74, "charge": -0.89, "hydrogen_bonds_accepted": 0, "angle_from_the_leaving_atom": 123}, {"atoms": "Ge2–O4", "group": "OH", "length_ang": 1.829, "bond_order": 0.69, "charge": -0.85, "hydrogen_bonds_accepted": 1, "angle_from_the_leaving_atom": 117}, {"atoms": "Ge2–F6", "group": "F", "length_ang": 2.363, "bond_order": 0.17, "charge": -0.67, "hydrogen_bonds_accepted": 2, "angle_from_the_leaving_atom": 80}]}, {"point": "intermediate 1", "what": "an adduct", "molecules": "Ge₂H₆O₃F⁻ + NH₄⁺ + 3 H₂O", "free_energy_at_25_C_kJ_per_mol": {"ωB97M-V": 39.9, "PBE0-D3(BJ)": 41.1, "r²SCAN-D4": 33.7, "LC-ωPBE-D3(BJ)": 49.5, "ωB97M-V in C-PCM": 19.6}, "energy_without_thermal_terms_by_ωB97M-V_kJ_per_mol": -47.9, "centre": "Ge2", "centre's_charge": 1.36, "centre's_neighbours": [{"atoms": "Ge2–Ge5", "group": "GeH₃, which leaves", "length_ang": 2.436, "bond_order": 0.9, "charge": 0.25}, {"atoms": "Ge2–O1", "group": "OH", "length_ang": 1.831, "bond_order": 0.69, "charge": -0.85, "hydrogen_bonds_accepted": 1, "angle_from_the_leaving_atom": 123}, {"atoms": "Ge2–O3", "group": "OH", "length_ang": 1.836, "bond_order": 0.69, "charge": -0.86, "hydrogen_bonds_accepted": 1, "angle_from_the_leaving_atom": 122}, {"atoms": "Ge2–O4", "group": "OH", "length_ang": 1.908, "bond_order": 0.57, "charge": -0.89, "hydrogen_bonds_accepted": 1, "angle_from_the_leaving_atom": 101}, {"atoms": "Ge2–F6", "group": "F", "length_ang": 2.001, "bond_order": 0.36, "charge": -0.65, "hydrogen_bonds_accepted": 1, "angle_from_the_leaving_atom": 87}]}, {"point": "saddle 2", "what": "Between the two ends of its descents, Ge2–Ge5 breaks.", "unstable_mode_per_cm": "45i", "that_mode_mostly_changes": ["Ge2–Ge5"], "free_energy_at_25_C_kJ_per_mol": {"ωB97M-V": 140.4, "PBE0-D3(BJ)": 136.8, "r²SCAN-D4": 131.4, "LC-ωPBE-D3(BJ)": 160.4, "ωB97M-V in C-PCM": 119.0}, "energy_without_thermal_terms_by_ωB97M-V_kJ_per_mol": 61.9, "centre": "Ge2", "centre's_charge": 1.81, "centre's_neighbours": [{"atoms": "Ge2–Ge5", "group": "GeH₃, which leaves", "length_ang": 3.621, "bond_order": 0.07, "charge": -0.38}, {"atoms": "Ge2–O1", "group": "OH", "length_ang": 1.776, "bond_order": 0.77, "charge": -0.84, "hydrogen_bonds_accepted": 1, "angle_from_the_leaving_atom": 66}, {"atoms": "Ge2–O3", "group": "OH", "length_ang": 1.768, "bond_order": 0.8, "charge": -0.85, "hydrogen_bonds_accepted": 0, "angle_from_the_leaving_atom": 85}, {"atoms": "Ge2–O4", "group": "OH", "length_ang": 1.763, "bond_order": 0.79, "charge": -0.86, "hydrogen_bonds_accepted": 1, "angle_from_the_leaving_atom": 84}, {"atoms": "Ge2–F6", "group": "F", "length_ang": 1.763, "bond_order": 0.62, "charge": -0.58, "hydrogen_bonds_accepted": 0, "angle_from_the_leaving_atom": 168}]}, {"point": "intermediate 2", "what": "an intermediate with the bond broken and a new group on the centre", "molecules": "GeH₃O₃F + GeH₃⁻ + NH₄⁺ + 3 H₂O", "free_energy_at_25_C_kJ_per_mol": {"ωB97M-V": 135.3, "PBE0-D3(BJ)": 129.1, "r²SCAN-D4": 126.8, "LC-ωPBE-D3(BJ)": 155.1, "ωB97M-V in C-PCM": 117.4}, "energy_without_thermal_terms_by_ωB97M-V_kJ_per_mol": 55.0, "centre": "Ge2", "centre's_charge": 1.83, "centre's_neighbours": [{"atoms": "Ge2–Ge5", "group": "GeH₃, which leaves", "length_ang": 4.277, "bond_order": 0, "charge": -0.34}, {"atoms": "Ge2–O1", "group": "OH", "length_ang": 1.76, "bond_order": 0.81, "charge": -0.88, "hydrogen_bonds_accepted": 0, "angle_from_the_leaving_atom": 77}, {"atoms": "Ge2–O3", "group": "OH", "length_ang": 1.768, "bond_order": 0.78, "charge": -0.85, "hydrogen_bonds_accepted": 1, "angle_from_the_leaving_atom": 46}, {"atoms": "Ge2–O4", "group": "OH", "length_ang": 1.762, "bond_order": 0.81, "charge": -0.89, "hydrogen_bonds_accepted": 0, "angle_from_the_leaving_atom": 111}, {"atoms": "Ge2–F6", "group": "F", "length_ang": 1.759, "bond_order": 0.63, "charge": -0.58, "hydrogen_bonds_accepted": 0, "angle_from_the_leaving_atom": 141}]}, {"point": "saddle 3", "what": "Between the two ends of its descents, H12 moves from O3 to Ge5.", "unstable_mode_per_cm": "1342i", "that_mode_mostly_changes": ["O3–H12", "Ge5–H12"], "free_energy_at_25_C_kJ_per_mol": {"ωB97M-V": 145.6, "PBE0-D3(BJ)": 135.1, "r²SCAN-D4": 124.9, "LC-ωPBE-D3(BJ)": 158.0, "ωB97M-V in C-PCM": 127.5}, "energy_without_thermal_terms_by_ωB97M-V_kJ_per_mol": 74.9, "centre": "Ge2", "centre's_charge": 1.8, "centre's_neighbours": [{"atoms": "Ge2–Ge5", "group": "GeH₃, which leaves", "length_ang": 4.093, "bond_order": 0, "charge": -0.1}, {"atoms": "Ge2–O1", "group": "OH", "length_ang": 1.763, "bond_order": 0.81, "charge": -0.89, "hydrogen_bonds_accepted": 0, "angle_from_the_leaving_atom": 151}, {"atoms": "Ge2–O3", "group": "OH", "length_ang": 1.735, "bond_order": 0.91, "charge": -0.93, "hydrogen_bonds_accepted": 1, "angle_from_the_leaving_atom": 44}, {"atoms": "Ge2–O4", "group": "OH", "length_ang": 1.79, "bond_order": 0.73, "charge": -0.85, "hydrogen_bonds_accepted": 1, "angle_from_the_leaving_atom": 73}, {"atoms": "Ge2–F6", "group": "F", "length_ang": 1.774, "bond_order": 0.6, "charge": -0.59, "hydrogen_bonds_accepted": 0, "angle_from_the_leaving_atom": 106}], "other_changing_bonds": [{"atoms": "O3–H12", "length_ang": 1.256, "bond_order": 0.37}, {"atoms": "Ge5–H12", "length_ang": 1.84, "bond_order": 0.56}]}, {"point": "the products' complex", "molecules": "GeH₂O₃F⁻ + GeH₄ + NH₄⁺ + 3 H₂O", "free_energy_at_25_C_kJ_per_mol": {"ωB97M-V": 57.4, "PBE0-D3(BJ)": 61.4, "r²SCAN-D4": 51.0, "LC-ωPBE-D3(BJ)": 60.6, "ωB97M-V in C-PCM": 43.5}, "energy_without_thermal_terms_by_ωB97M-V_kJ_per_mol": -12.3, "centre": "Ge2", "centre's_charge": 1.75, "centre's_neighbours": [{"atoms": "Ge2–Ge5", "group": "GeH₄, which leaves", "length_ang": 4.139, "bond_order": 0, "charge": 0.38}, {"atoms": "Ge2–O1", "group": "OH", "length_ang": 1.777, "bond_order": 0.77, "charge": -0.9, "hydrogen_bonds_accepted": 0}, {"atoms": "Ge2–O3", "group": "O", "length_ang": 1.714, "bond_order": 1.01, "charge": -1.01, "hydrogen_bonds_accepted": 2}, {"atoms": "Ge2–O4", "group": "OH", "length_ang": 1.772, "bond_order": 0.79, "charge": -0.91, "hydrogen_bonds_accepted": 0}, {"atoms": "Ge2–F6", "group": "F", "length_ang": 1.798, "bond_order": 0.56, "charge": -0.61, "hydrogen_bonds_accepted": 0}]}], "barrier": {"at_25_C_kJ_per_mol": {"ωB97M-V": 145.6, "PBE0-D3(BJ)": 136.8, "r²SCAN-D4": 131.4, "LC-ωPBE-D3(BJ)": 160.4, "ωB97M-V in C-PCM": 127.5}, "range_over_the_methods_kJ_per_mol": 32.9, "that_range_as_percent_of_ωB97M-V's_barrier": 23, "by_ωB97M-V_it_runs": "from the separate reactants to saddle 3", "its_parts_by_ωB97M-V_kJ_per_mol": {"energy_in_a_vacuum": -26.1, "the_continuum": 101.0, "zero_point_energy": 1.6, "thermal_enthalpy": -8.9, "minus_T_times_entropy": 78.0}, "the_same_rise_by_the_structures'_B3LYP-D4_kJ_per_mol": 151.5}, "rates": [{"celsius": 25, "barrier_by_ωB97M-V_kJ_per_mol": 145.6, "log10_of_the_rate_per_second_with_1_mol_per_L_of_etchant_with_its_parts_together": {"ωB97M-V": -12.7, "PBE0-D3(BJ)": -11.2, "r²SCAN-D4": -10.2, "LC-ωPBE-D3(BJ)": -15.3, "ωB97M-V in C-PCM": -9.5}}, {"celsius": 80, "barrier_by_ωB97M-V_kJ_per_mol": 158.8, "log10_of_the_rate_per_second_with_1_mol_per_L_of_etchant_with_its_parts_together": {"ωB97M-V": -10.6, "PBE0-D3(BJ)": -9.3, "r²SCAN-D4": -8.5, "LC-ωPBE-D3(BJ)": -12.7, "ωB97M-V in C-PCM": -7.9}}], "net_reaction": {"about": "That bond's reaction with the neutral reagent, between separate molecules in the continuum with no explicit water, each at 1 mol/L but for water, which is pure. Against eight measured equilibria, ωB97M-V's net reactions are 28 kJ/mol (109%) too favourable for the four in which HF replaces a borate's OH, and 6 (47%) off on average for the rest. Against the NBS tables (Wagman et al., J. Phys. Chem. Ref. Data 11, Suppl. 2, 1982), ωB97M-V in SMD hydrates a lone HF 14 kJ/mol (43%) too weakly, and a water 4 kJ/mol (16%) too strongly, which by itself makes the side with HF too high.", "smiles": "F + [OH][Ge]([OH])([OH])[GeH3] >> [GeH4] + [OH][Ge]([OH])([OH])[F]", "free_energy_at_25_C_kJ_per_mol": {"ωB97M-V": -31.4, "PBE0-D3(BJ)": -20.1, "r²SCAN-D4": -33.6, "LC-ωPBE-D3(BJ)": -30.4, "CCSD(T)": -25.2, "ωB97M-V in C-PCM": -37.9}, "energy_without_thermal_terms_by_ωB97M-V_kJ_per_mol": -22.8}, "other_saddles_or_held_points": {"about": "These are the structures' own B3LYP-D4 energies, with no thermal terms, above the reactants' complex. None is on the paths above.", "list": [{"between": ["the reactants' complex", "intermediate 2"], "is_a_saddle": true, "energy_kJ_per_mol": 162.9, "changing_bonds_ang": ["Ge–Ge 3.44"]}]}, "starts_in_the_search": 7932, "series": ["Ge–GeH₃, with OH or GeH₃ on the centre, in which what changes is the number of GeH₃ groups on the centre", "Ge–GeH₃, with H or OH on the centre, in which what changes is the number of OH groups on the centre", "Ge–GeH₃, with OH or F on the centre, in which what changes is the number of F groups on the centre", "M(OH)₃–M′H₃, in which what changes is the elements M and M′", "Ge(OH)₃–GeH₃ with each etchant"], "structures_ang": {"the separate cluster": ["O -0.567 -2.142 0.263", "Ge 0.351 -0.594 0.139", "O 1.337 -0.820 1.627", "O 1.568 -0.811 -1.187", "Ge -0.968 1.454 -0.036", "H -1.269 -2.207 -0.403", "H 1.903 -0.053 1.808", "H 1.298 -0.361 -2.004", "H -2.002 1.441 1.099", "H -1.651 1.455 -1.410", "H -0.002 2.638 0.104"], "the reactants' complex": ["O 1.990 0.383 0.012", "Ge 0.693 1.380 -0.697", "O 0.179 2.433 0.699", "O -0.737 0.340 -1.091", "Ge 1.444 2.547 -2.693", "F 1.390 -1.030 2.091", "N -0.305 -2.625 0.874", "O -2.194 -0.454 1.117", "O -0.436 0.706 2.815", "O 0.082 -2.135 -1.938", "H 1.732 -0.152 0.821", "H -0.532 3.047 0.453", "H -1.284 0.095 -0.301", "H 1.670 1.505 -3.797", "H 2.750 3.281 -2.356", "H 0.347 3.542 -3.098", "H -0.342 -3.583 1.232", "H 0.435 -2.056 1.384", "H -0.108 -2.629 -0.148", "H -1.211 -2.152 1.020", "H -1.667 -0.006 1.833", "H -3.109 -0.158 1.227", "H 0.278 0.038 2.628", "H -0.236 1.429 2.181", "H -0.246 -1.221 -1.746", "H -0.585 -2.527 -2.522"], "saddle 1": ["O -0.028 -3.673 -0.592", "Ge -0.594 -1.933 -0.375", "O -1.175 -1.815 -2.082", "O 1.031 -1.112 -0.210", "Ge -2.089 -1.842 1.537", "F -1.287 0.323 -0.500", "N 0.576 1.518 -1.962", "O 2.473 2.516 -0.104", "O -1.090 1.893 1.570", "O 1.465 0.781 1.741", "H 0.154 -4.095 0.261", "H -1.547 -0.925 -2.194", "H 1.733 -1.781 -0.270", "H -3.466 -1.346 1.070", "H -1.496 -0.886 2.581", "H -2.214 -3.257 2.133", "H 0.996 0.820 -2.584", "H 0.182 2.273 -2.531", "H 1.316 1.904 -1.330", "H -0.184 1.057 -1.386", "H 2.206 1.900 0.629", "H 3.396 2.295 -0.299", "H -1.225 1.322 0.765", "H -1.032 2.798 1.230", "H 0.582 1.212 1.808", "H 1.318 0.050 1.094"], "intermediate 1": ["O 0.731 -1.274 -0.495", "Ge -0.760 -0.331 -0.983", "O -1.027 1.195 0.003", "O -1.781 -1.367 0.251", "Ge -1.972 -0.736 -3.057", "F 0.518 0.770 -2.059", "N 0.372 0.829 2.428", "O 2.428 2.245 -0.974", "O 2.665 0.159 0.873", "O -0.995 -1.621 2.802", "H 0.464 -2.009 0.080", "H -0.613 1.942 -0.458", "H -2.732 -1.202 0.159", "H -2.350 0.614 -3.693", "H -1.059 -1.513 -4.022", "H -3.249 -1.555 -2.789", "H -0.039 -0.071 2.763", "H -1.306 -1.573 1.854", "H 0.396 1.524 3.179", "H -0.216 1.151 1.628", "H 2.732 0.950 0.291", "H 1.731 1.717 -1.439", "H 1.328 0.652 2.048", "H 2.040 -0.422 0.376", "H -0.450 -2.421 2.850", "H 3.144 2.345 -1.619"], "saddle 2": ["O 1.107 1.649 -0.195", "Ge 1.690 -0.013 -0.426", "O 3.048 -0.244 -1.535", "O 0.460 -1.269 -0.561", "Ge 0.001 1.384 -3.308", "F 2.476 -0.360 1.113", "N 0.022 -2.506 1.978", "O -0.669 -0.189 3.369", "O -1.987 -0.258 -0.711", "O -1.240 1.513 1.286", "H 0.758 1.895 -1.101", "H 2.805 0.008 -2.444", "H -0.471 -0.895 -0.656", "H 0.358 0.279 -4.399", "H -1.555 1.004 -3.226", "H -0.194 2.577 -4.347", "H 0.858 -2.961 2.360", "H -0.226 -1.665 2.560", "H 0.212 -2.183 1.005", "H -0.755 -3.175 1.980", "H 0.073 0.185 3.867", "H -0.866 0.476 2.664", "H -1.885 0.430 -0.012", "H -1.969 0.237 -1.551", "H -0.393 1.715 0.824", "H -1.658 2.368 1.468"], "intermediate 2": ["O -2.336 -1.548 -1.064", "Ge -1.330 -0.446 -1.997", "O 0.385 -0.876 -2.051", "O -1.614 1.268 -1.705", "Ge 1.435 -2.072 0.833", "F -1.876 -0.658 -3.655", "N 1.517 1.654 0.747", "O 1.993 1.388 -2.020", "O -1.953 -0.991 1.576", "O -1.312 1.602 0.969", "H -2.252 -1.386 -0.087", "H 0.696 -1.318 -1.191", "H -1.536 1.482 -0.737", "H 2.340 -3.312 1.264", "H 0.339 -2.321 1.986", "H 2.254 -1.000 1.704", "H 1.866 0.788 1.186", "H -2.619 -1.233 2.239", "H 1.964 2.465 1.186", "H 0.482 1.703 0.878", "H 2.906 1.144 -2.237", "H 1.472 0.558 -2.130", "H 1.744 1.625 -0.276", "H -1.143 -1.491 1.815", "H -1.827 2.258 1.463", "H -1.595 0.716 1.304"], "saddle 3": ["O -1.925 0.445 -2.393", "Ge -1.436 -0.971 -1.464", "O 0.258 -1.335 -1.369", "O -2.247 -0.871 0.128", "Ge 1.020 -2.825 1.234", "F -2.284 -2.269 -2.325", "N 1.111 0.990 1.690", "O 1.702 0.919 -1.074", "O -0.492 2.515 -1.364", "O -1.550 1.711 1.116", "H -1.441 1.257 -2.090", "H 0.567 -1.960 -0.325", "H -1.873 -1.509 0.761", "H 2.265 -3.787 1.264", "H -0.066 -3.745 1.907", "H 1.373 -1.895 2.463", "H 1.608 1.645 2.302", "H 0.401 2.090 -1.335", "H 1.522 1.003 0.732", "H 0.100 1.263 1.608", "H 2.531 0.918 -1.576", "H 1.246 0.054 -1.267", "H 1.185 0.038 2.074", "H -0.382 3.362 -1.820", "H -1.907 0.835 0.855", "H -1.287 2.121 0.264"], "the products' complex": ["O 1.803 -0.124 -1.609", "Ge 0.318 -1.087 -1.446", "O -0.397 -1.231 0.105", "O -0.679 -0.533 -2.802", "Ge -0.318 2.511 0.499", "F 0.842 -2.725 -1.970", "N 1.107 -0.666 2.199", "O -3.331 -0.420 -2.216", "O -2.885 -0.485 0.459", "O 3.454 -0.067 0.634", "H 1.183 -1.462 2.840", "H -0.411 4.048 0.547", "H -1.652 -0.535 -2.598", "H 1.134 2.081 0.761", "H -0.768 2.012 -0.882", "H -1.230 1.916 1.586", "H 0.732 0.140 2.708", "H -1.920 -0.756 0.341", "H 0.467 -0.909 1.358", "H 2.043 -0.429 1.821", "H -3.814 -1.226 -2.453", "H -3.271 -0.436 -1.224", "H 2.376 -0.145 -0.807", "H -2.845 0.413 0.822", "H 3.867 0.807 0.723", "H 4.195 -0.693 0.607"]}, "run_times": ["search by a learned potential (OrbMol-v2) plus a model of solvation (26 atoms): 920 s on 32 vCPUs (Intel Xeon).", "convergence of saddles, with the descents to their ends, by B3LYP-D4 in C-PCM water, in PySCF, 4 runs (26 atoms): 702 to 1,554 s each on 8 vCPUs (AMD EPYC, Intel Xeon).", "relaxation of the lowest candidates by B3LYP-D4 in C-PCM water, in PySCF, 4 runs (26 atoms): 459 to 645 s each on 8 vCPUs (AMD EPYC, Intel Xeon).", "vibrations by B3LYP-D4 in C-PCM water, in PySCF, 7 runs (26 atoms): 810 to 1,449 s each on 16 vCPUs (AMD EPYC, Intel Xeon).", "def2-TZVPD single points in PySCF, in four functionals in SMD water, and in ωB97M-V also in C-PCM and a vacuum, 13 runs (2 to 26 atoms): 11 to 1,108 s each on 4 vCPUs (AMD EPYC, Intel Xeon).", "search by a learned potential (OrbMol-v2) plus a model of solvation, 2 runs (11 to 15 atoms): 94 to 397 s each on 16 vCPUs (AMD EPYC).", "relaxation of the lowest candidates by B3LYP-D4 in C-PCM water, in PySCF, 5 runs (2 to 15 atoms): 12 to 152 s each on 4 vCPUs (AMD EPYC).", "vibrations by B3LYP-D4 in C-PCM water, in PySCF, 5 runs (2 to 15 atoms): 7 to 250 s each on 4 vCPUs (AMD EPYC).", "search by a learned potential (OrbMol-v2) plus a model of solvation, 3 runs (2 to 8 atoms): 11 to 182 s each on 4 vCPUs (AMD EPYC)."]}